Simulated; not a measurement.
{"formula": "Ag2ZnFeF7", "space_group": "Imma", "property": "magnetocrystalline anisotropy and orbital moments", "method": {"name": "r²SCAN with spin–orbit coupling, in the projected form, by second variation, without the spins' canting", "program": "dft", "known_error": "On insulators with first-row d³ or high-spin d⁵ ions in our tests, it missed the measured anisotropy by up to 0.35 meV per magnetic atom. On eight of those in the DFT code, second variation missed by up to 0.13 meV, which was half of that crystal's measured value, and gave the wrong sign for one with a tiny anisotropy. r²SCAN has no unique form for spins that can tilt. On 60 random magnets with small cells, in the DFT code but with older PAW data and coarser k-meshes, the spin–orbit part in its multicollinear form, which we trust less, differed from the projected form's by a median of 21%, and had the other sign for 6."}, "notes": ["The anisotropy is for 0 K, and includes the dipolar energy. We haven't tested the orbital moments against measurements.", "An element's sites are numbered as they come in the structure.", "The remaining notes are on the crystal's structure and ground state.", "In our tests on five chlorides and bromides, the gap in r²SCAN with a U was up to 1.5 eV too narrow. We have tested no fluoride, whose gap may be several eV too narrow.", "r²SCAN+U can choose the wrong magnetic order, or give one to a crystal that really has none."], "caution": "Some of these results are doubtful; see the notes after them.", "structure": {"cell": {"a": 7.467, "b": 10.398, "c": 7.572}, "sites": [["Ag", "4a", 0, 0, 0], ["Ag", "4c", 0.25, 0.25, 0.25], ["Zn", "4b", 0, 0, 0.5], ["Fe", "4d", 0.25, 0.25, 0.75], ["F", "4e", 0, 0.25, 0.8297], ["F", "8h", 0, 0.0965, 0.2723], ["F", "16j", 0.2012, 0.1205, 0.5759]], "relaxed_in": "r²SCAN+U (U = 2.5 eV on Fe)", "starting_structure": "a guess, made by putting other elements into another crystal's structure, and relaxing or resizing it with learned potentials"}, "values": {"anisotropy_constant_MJ_per_m3": 0.0052, "anisotropy_energy_meV_per_magnetic_atom": 0.0048, "easy_axis": "c", "hard_axis": "a", "direction_is_clear_of_the_known_error": false, "orbital_moments_μB": {"spins along c": {"Fe": 0.013}, "spins along b": {"Fe": 0.013}}}, "ground_state": {"method": "r²SCAN+U", "program": "dft", "energy_above_hull_meV_per_atom": 9, "magnetic_order": "antiferromagnetic"}, "notes_on_the_results": {"notes": ["In the calculated order, spins are opposed in all of the Fe–Fe pairs at 3.73 Å. The real crystal's pattern can be another.", "Spin–orbit coupling is added to the collinear state by second variation. In r²SCAN the spin moments within atomic spheres are Fe ±3.99, F3 ±0.10 μB. This calculation leaves out the U, so its moments and gap differ from the ground state's. Without spin–orbit coupling, and on a rough k-mesh, the gap is about 1.1 eV.", "The easiest direction comes out as c. Spins along b cost 0.0048 meV per magnetic atom more, and along a, the hardest, 0.1129. The barrier between the first two is K = 0.0052 MJ/m³, to within about 0.0002 from the k-points and their smearing. K is less than semilocal functionals usually miss by in an insulator, so which direction is easier isn't settled.", "In meV per magnetic atom, the energy along b less that along c is made of +0.0021 from spin–orbit coupling in second variation and +0.0027 from the dipolar fields between the atoms (without a sample's shape). Half the change in each element's spin–orbit energy is Ag +0.0053, Zn −0.0018, Fe −0.0017, F +0.0006. That splits what two elements cause together equally between them, and would add up to the first part if second order were exact.", "Orbital moments are means over a site's atoms, projected on orthogonalised (Löwdin) atomic orbitals, in second variation, and positive where parallel to the atom's spin.", "The dipolar part is summed over the spin density of the run without spin–orbit coupling. It leaves out each atom's field on itself, taking an atom to be all the points that lie nearest to it. With touching spheres as the atoms, it would be +0.0014 meV per magnetic atom, in place of +0.0027.", "In its projected form, r²SCAN sees the spin density only along the direction that is being tested, so a tilt of the spins away from that direction has no exchange field. Symmetry lets the spins cant when they lie along some of these directions. The projected form leaves out the energy of that canting, which can exceed the whole anisotropy, and reverse its sign. Second variation in the multicollinear form, which includes canting but can also give an ion a false anisotropy, above all one of spin ½, would make the whole energy along b less that along c −0.0022 meV per magnetic atom, in place of +0.0048, and b the easiest direction.", "The finest k-mesh has 216 points, with a smearing of 0.05 eV. The directions are compared by their free energies at that smearing. The PAW data and the cutoff, of 627 eV, are the defaults of the DFT code."]}, "run_times": {"this_property": ["r²SCAN single point (22 atoms, 3×3×3 k-mesh, spin-polarised): 52 s on 4 vCPUs (Intel Xeon).", "NumPy and SciPy, dipolar sum over the spin density: 52 s on 4 vCPUs (Intel Xeon).", "r²SCAN single point with force-theorem magnetic anisotropy, continued from the converged state, 2 runs (22 atoms, 3×3×3 k-mesh, 6×6×6 k-mesh for the non-self-consistent bands, spin-polarised): 8.9 to 11 min each on 4 vCPUs (Intel Xeon).", "Together these used 87 vCPU-minutes."]}}